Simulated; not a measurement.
{"formula": "BaCaAuBi", "space_group": "F-43m", "property": "spin–orbit splittings at the band edges", "method": {"name": "r²SCAN with spin–orbit coupling", "program": "dft", "known_error": "In our tests on 11 semiconductors with no atom heavier than tellurium, r²SCAN's split-off energies were typically 5% under the measured ones (in Carrier and Wei, arXiv:cond-mat/0403409), while its gaps are usually too narrow, and its spin splittings have had only one test against measurement (Sakano et al., arXiv:1205.3005)."}, "notes": ["The bands, and so the gap, were made self-consistent with spin–orbit coupling, with no atom moved.", "Coordinates of k are in the reciprocal axes of the conventional cell.", "The remaining notes are on the crystal's structure and ground state.", "Without spin–orbit coupling, the gap in r²SCAN+rVV10 of a compound of Pb, Bi or Po can be far wider than the real one, as it is in PbTe and Bi₂Te₃.", "With spin–orbit coupling a gap in r²SCAN+rVV10 is usually too narrow, so it needn't be nearer the real one than the gap without."], "structure": {"cell": {"a": 7.942}, "sites": [["Ba", "4a", 0, 0, 0], ["Ca", "4b", 0.5, 0.5, 0.5], ["Au", "4c", 0.25, 0.25, 0.25], ["Bi", "4d", 0.75, 0.75, 0.75]], "relaxed_in": "r²SCAN+rVV10", "starting_structure": "a calculated one from the Alexandria database"}, "values": {"r²SCAN_gap_without_the_coupling_eV": 0.6, "r²SCAN_gap_with_the_coupling_eV": 0.45, "valence_top_at": "near k = (0.54, 0.48, 0.48)", "conduction_bottom_at": "near k = (0.41, 0.01, 0.01)", "valence_spin_splitting_meV": 160, "valence_spin_splitting_coefficient_α_eV_Å": 2.2, "conduction_spin_splitting_meV": 3}, "ground_state": {"method": "r²SCAN+rVV10", "program": "dft", "energy_above_hull_meV_per_atom": 84, "magnetic_order": "none"}, "notes_on_the_results": {"notes": ["Without the coupling, the valence edge at L has three levels within 1.04 eV. With it, the second pair of levels there lies 719 meV lower than the first, and the third 1.73 eV lower. The closest fit to one threefold level has a split-off energy of 1.16 eV. That doesn't count as a value, since levels so far apart may be unrelated, and fit by chance.", "Without the coupling, the conduction edge isn't a threefold level that lies clear of the other bands, so it gets no split-off energy.", "Spins at the valence edge: the band's two branches lie 156 meV apart. The edge lies 0.040 Å⁻¹ from L, where time reversal makes them meet, and 48 meV higher than the band there. Near L they part by 2αk, with a linear coefficient α of 2.18 eV Å across [1 1 1] and next to nothing along it. The spins circle round the point at right angles to k, in Rashba's pattern. Their component along any one axis makes up at most 50% of their squared length, with each direction of k weighted by its splitting squared. The points that are equivalent to it, or nearly, have other axes, and over them all the share is 33%. Rashba's pattern makes up 100% of the spins' squared length, with the same weights.", "Spins at the conduction edge: the band's two branches lie 2.9 meV apart. The edge is a valley away from the k-points at which time reversal makes them meet, so it has no linear coefficient. Of such points the band comes nearest to the edge at L, 277 meV higher, near which its branches part by 2αk, with α of 2.63 eV Å across [1 1 1] and next to nothing along it."]}, "run_times": {"this_property": ["r²SCAN single point, 2 runs (4 atoms): 7 s (4×4×4 k-mesh) and 7 s (7×7×7 k-mesh) on 4 vCPUs (AMD EPYC).", "r²SCAN single point with band energies, 5 runs (4 atoms, 6×6×6 k-mesh): from 9 s (bands at 14 k-points) to 16 s (bands at 58 k-points) on 4 vCPUs (AMD EPYC), summing to 64 s.", "r²SCAN+SOC single point with band energies (4 atoms, 5×5×5 k-mesh, with a search for the band edges over many further k-points): 18 s on 16 vCPUs (AMD EPYC).", "Together these used 10 vCPU-minutes."]}}